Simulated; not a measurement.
{"formula": "Ag3HfF7", "space_group": "Cm", "property": "large polarons", "method": {"name": "r²SCAN, by Fröhlich's model and Feynman's solution of it, from the band masses, the Born charges and the vibrations at Γ", "program": "dft", "known_error": "In our tests on six simple semiconductors and halides, the electrons' coupling lay within 20% of the value that follows from measurements in five (listed by Devreese, arXiv:cond-mat/0004497) and was half of it in CuCl (whose measured phonon we took from memory), and holes, edges of d or f bands and compounds of Pb, Bi or Po weren't tested."}, "notes": ["Spin–orbit coupling is left out. Where an edge is made of the levels of Hf, other than s levels, it can change that carrier's mass severalfold, and the other values change with the mass.", "Masses are in electron masses, at the polar phonons' energy from each band edge, and α is the Fröhlich coupling. The model leaves out short-range forces, which can trap a carrier whatever its α.", "Here k is in the reciprocal vectors of the cell that is given.", "The remaining notes are on the crystal's structure and ground state.", "r²SCAN puts Cu's and Ag's filled d levels too high, so such a compound's gap is typically 1 to 2 eV too narrow, and can close."], "caution": "Some of these results are doubtful; see the notes after them.", "structure": {"cell": {"a": 7.723, "b": 7.587, "c": 6.26, "beta": 119.99}, "sites": [["Ag", "2a", 0, 0, 0], ["Ag", "4b", 0.0086, 0.2142, 0.6043], ["Hf", "2a", 0.5547, 0, 0.1056], ["F", "2a", 0.3402, 0, 0.2049], ["F", "2a", 0.6288, 0, 0.8291], ["F", "2a", 0.8664, 0, 0.2779], ["F", "4b", 0.1432, 0.2883, 0.3343], ["F", "4b", 0.364, 0.1878, 0.8619]], "relaxed_in": "r²SCAN", "starting_structure": "a calculated one from the Alexandria database"}, "values": {"electron_frohlich_coupling": null, "electron_polaron_binding_meV": null, "electron_polaron_mass_m_e": null, "hole_frohlich_coupling": null, "hole_polaron_binding_meV": null, "hole_polaron_mass_m_e": null, "mean_longitudinal_polar_phonon_meV": null}, "ground_state": {"method": "r²SCAN", "program": "dft", "energy_above_hull_meV_per_atom": 14, "magnetic_order": "none"}, "notes_on_the_results": {"notes": ["A polar vibration is so soft that the coupling depends on small errors in the forces. The lowest polar one lies at 20 cm⁻¹, and its kinetic energy is 48% Ag and 45% F. Adding (2.5 meV)² to the square of each vibration's energy changes the coupling by more than our limit of 8%.", "ε∞ is 2.91 and ε₀ is too large to be sure of, and 1/ε∞ − 1/ε₀, as a mean over directions, is 0.273. The longitudinal polar modes that screen most lie between 4 and 61 meV. One mean stands for them only roughly. Of all this, only ε∞ counts as a value.", "Electrons, at Γ: the conductivity mass is 0.65, and α uses ⟨√m⟩² = 0.66. Summed over the polar modes, α is 6.05, and with a mean phonon of 23 meV the length √(ħ/2mω) is 15.7 Å. The polaron is bound by 159 meV, and its mass is 4.7. The polaron's binding and mass are unsure, since so strongly coupled a carrier may well trap itself and hop, which a large polaron's model doesn't describe. None of these numbers for the electrons counts as a value, since they rest on that soft vibration.", "Holes, at the zone-boundary point k = (0, 1, 0): the conductivity mass is 8.0, and α uses ⟨√m⟩² = 14. Summed over the polar modes, α is 28.93, and with a mean phonon of 23 meV the length √(ħ/2mω) is 3.5 Å. The polaron is bound by 2090 meV, and its mass is 730000. With the band's anisotropy, the coupling is taken to add to the polaron's mass as α = 46.47 would in a round band. By direction and band, the masses run from about 2.8 to 66 or more, so one mass stands for them only roughly. The polaron's binding and mass are unsure, since so strongly coupled a carrier may well trap itself and hop, which a large polaron's model doesn't describe. None of these numbers for the holes counts as a value, since they rest on that soft vibration, and since in r²SCAN another valley at the zone-boundary point k = (0.5, 0.5, −0.5), or a flat stretch of the band, lies within 0.05 eV of their edge, and the model leaves that out.", "The lowest vibration at Γ, at 20 cm⁻¹, is too near zero to tell whether the crystal would distort.", "In this method a strain lowers the structure's energy, so it is mechanically unstable, and these values are for it undistorted."]}, "run_times": {"this_property": ["r²SCAN DFPT Γ-point phonons, permittivity and Born charges with their ground state (11 atoms, 100 k-points, further k-points of its own for the field's response): 63 s on 16 vCPUs (AMD EPYC).", "r²SCAN single point with band energies, 5 runs (11 atoms, 60 k-points): from 10 s (bands at 22 k-points) to 26 s (bands at 105 k-points) on 4 vCPUs (AMD EPYC), summing to 90 s.", "Together these used 23 vCPU-minutes."]}}